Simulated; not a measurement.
{"formula": "BiMnO3", "space_group": "C2/c", "property": "the electronic and static permittivities, Born charges and optical vibrations at Γ", "method": {"name": "the dielectric response, starting from the crystal as relaxed in BLYP", "program": "our DFT code", "run_in": "BLYP", "as_run": ["Our DFT code calculated the response to a field and the vibrations at Γ by perturbation theory in BLYP, for the relaxed crystal, in its magnetic order and averaged over that order's domains."], "by_quantity": ["birefringence: BLYP, of the electrons alone, at long wavelengths; in size", "refractive index: BLYP, of the electrons alone, at long wavelengths"], "in_general": "Perturbation theory gives the electronic permittivity and, except in most magnets, the Born charges. Where it can't take the ground state's functional, another stands in. Harmonic vibrations give the ions' part. Against measurements, r²SCAN's electronic permittivity was typically 5% off (HSE06's 2%), at worst 31% high or 66% low, and the top frequency 3%. Across 120 crystals, r²SCAN's static permittivity was typically 4% off below 20, and 21% above. Our DFT code gives the electrons' response and force constants. A repeat uses VASP. Our own scripts take slopes where runs give only forces or Berry phases, impose symmetry and sum rules, find the modes, and apply Gonze and Lee's formulas."}, "notes": ["Our DFT code calculated the response to a field and the vibrations at Γ by perturbation theory in BLYP, for the relaxed crystal, in its magnetic order and averaged over that order's domains."], "caution": "Some of these results are doubtful; see the notes after them.", "values": {"electronic_permittivity": 8.71, "static_permittivity": 48.6, "refractive_index": 2.952, "birefringence": 0.199, "lowest_optical_vibration_at_Γ_in_cm⁻¹": 41, "highest_vibration_at_Γ_without_the_longitudinal_shift_in_cm⁻¹": 574, "highest_vibration_at_Γ_with_the_longitudinal_shift_in_cm⁻¹": 585}, "structure": {"cell": {"a": 9.93, "b": 5.819, "c": 10.179, "beta": 112.92}, "sites": [["Bi", "8f", 0.141, 0.2214, 0.6186], ["Mn", "4c", 0.25, 0.25, 0], ["Mn", "4e", 0, 0.1864, 0.25], ["O", "8f", 0.1064, 0.1612, 0.0749], ["O", "8f", 0.1394, 0.4023, 0.3723], ["O", "8f", 0.1508, 0.0586, 0.8322]], "relaxed_in": "BLYP", "starting_structure": "a calculated one from the Materials Project"}, "notes_on_the_results": {"notes": ["Electronic permittivity ε∞, with the ions held: 8.16 along b, and from 8.65 to 9.33 in the plane of a and c, with a mean of 8.71. Well below the gap and above the vibrations, the mean gives a refractive index of 2.952, and the birefringence is 0.199. In BLYP, whose gaps are usually too narrow, the least direct gap is only 0.94 eV, and spin–orbit coupling is left out, so the index and the figures that follow from it may be far off.", "Born charges in e, as means over directions: Bi +4.49 (principal values +3.49, +4.73 and +5.24), Mn1 +3.91 (principal values +2.05, +4.43 and +5.25), Mn2 +3.75 (principal values +2.57, +3.32 and +5.36), O1 −2.79 (principal values −3.67, −2.88 and −1.80), O2 −2.64 (principal values −3.72, −2.50 and −1.68), O3 −2.90 (principal values −4.17, −2.82 and −1.71).", "Static permittivity, with the ions free and the cell held: 34.2 along b, and from 46.3 to 65.2 in the plane of a and c, with a mean of 48.6. Of the 39.9 that the ions add to the mean, 13.2 comes from the vibration at 78 cm⁻¹ (kinetic energy 57% O, 23% Mn and 20% Bi), 3.94 from that at 118 cm⁻¹ (51% Mn, 26% Bi and 23% O) and 3.70 from that at 94 cm⁻¹ (52% O, 29% Mn and 19% Bi). The lowest vibration that adds 0.1 or more is at 61 cm⁻¹ (78% Bi and 15% Mn), and adds 2.83. The polar vibrations' mean frequency, weighted by what each adds and taken over inverse squares, is 98 cm⁻¹.", "Optical vibrations at Γ, without the longitudinal shift, run from 41 to 574 cm⁻¹, and number 57. The lowest one's kinetic energy is 78% Bi and 12% O, and the highest one's 100% O. With the field that a long polar wave brings, the highest frequency in any direction is 585 cm⁻¹, and that vibration's kinetic energy is 77% O and 22% Mn."], "on_the_method": {"caveats": ["In BLYP, whose gaps are usually too narrow, the least direct gap is only 0.94 eV, and spin–orbit coupling is left out, so the index and the figures that follow from it may be far off."]}}, "run_times": {"this_calculation": ["Our DFT code, BLYP DFPT Γ-point phonons, permittivity and Born charges with their ground state (40 atoms, 48 k-points, 192-point k-mesh for the field's response in a reduced basis, spin-polarised): 3.6 h on 32 vCPUs (AMD EPYC)."]}}